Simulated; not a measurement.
{"formula": "RhZn3", "space_group": "Pmmn", "property": "plasma frequency and Fermi velocity", "method": {"name": "r²SCAN", "program": "The DFT code and BoltzTraP2 26.3.1", "known_error": "In our tests on 28 metals, its plasma frequencies missed the measured ones by 13% in the median and were mostly too high, most of all in the magnets Fe and FeSn, at 1.7 and 2.6 times the measured."}, "notes": ["BoltzTraP2 interpolated the bands from 810 irreducible k-points. The sums over the Fermi surface are at 300 K, without spin–orbit coupling. The plasma frequency is Drude's, unscreened. All electrons are taken to have one mean free path λ, which isn't calculated. Correlations that make electrons heavier are left out."], "caution": "The crystal's structure or ground state is in some doubt; see the notes after the results.", "structure": {"origin_choice": 2, "cell": {"a": 4.258, "b": 5.264, "c": 4.811}, "sites": [["Rh", "2a", 0.25, 0.25, 0.1625], ["Zn", "2b", 0.25, 0.75, 0.1468], ["Zn", "4e", 0.25, 0.0037, 0.6591]], "relaxed_in": "r²SCAN", "starting_structure": "a calculated one from the Open Quantum Materials Database"}, "values": {"plasma_frequency_eV": 5.59, "rms_fermi_velocity_1e5_m_per_s": 6.74, "resistivity_times_mean_free_path_1e-16_ohm_m2": 11.0, "lowest_plasma_frequency_eV": 4.64, "highest_plasma_frequency_eV": 6.56, "resistivity_times_mean_free_path_along_best_axis_1e-16_ohm_m2": 8.45, "resistivity_times_mean_free_path_along_worst_axis_1e-16_ohm_m2": 15.2}, "ground_state": {"method": "r²SCAN", "program": "dft", "energy_above_hull_meV_per_atom": 26, "magnetic_order": "none"}, "notes_on_the_results": {"notes": ["The plasma frequency is 6.56 eV along a, 5.42 along c and 4.64 along b, with a root mean square of 5.59. On their own k-mesh, these sums have 0.35 states per eV and atom at the Fermi level.", "The resistivity times λ is 8.45 × 10⁻¹⁶ Ω m² along a, 11.4 along c and 15.2 along b, with a harmonic mean of 11.0.", "The remaining notes are on the crystal's structure and ground state.", "The crystal lies 26 meV per atom above another structure of this formula, one from Alexandria in space group I4/mmm."]}, "run_times": {"this_property": ["r²SCAN single point with band energies (8 atoms, 420 k-points, bands at 128 k-points): 16 s on 4 vCPUs (Intel Xeon).", "r²SCAN single point with band energies, 4 runs (8 atoms, 420 k-points): from 7 s (bands at 325 k-points) to 11 s (bands at 320 k-points) on 16 vCPUs, summing to 34 s.", "BoltzTraP2, band interpolation and Boltzmann transport, 3 runs (8 atoms, 5 bands): from 8 s (128 irreducible k-points) to 10 s (810 irreducible k-points) on 4 vCPUs (Intel Xeon), summing to 27 s.", "Together these used 12 vCPU-minutes."]}}